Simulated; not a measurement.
{"formula": "LiNb2OTe4Cl10", "space_group": "P1", "property": "plasma frequency and Fermi velocity", "method": {"name": "r²SCAN+rVV10", "program": "The DFT code and BoltzTraP2 26.3.1", "known_error": "In our tests on 28 metals, its plasma frequencies missed the measured ones by 13% in the median and were mostly too high, most of all in the magnets Fe and FeSn, at 1.7 and 2.6 times the measured."}, "notes": ["BoltzTraP2 interpolated the bands from 644 irreducible k-points. The sums over the Fermi surface are at 300 K, without spin–orbit coupling. The plasma frequency is Drude's, unscreened. All electrons are taken to have one mean free path λ, which isn't calculated. Correlations that make electrons heavier are left out."], "caution": "Some of these results are doubtful; see the notes after them.", "structure": {"cell": {"a": 6.207, "b": 8.907, "c": 9.21, "alpha": 79.2, "beta": 82.98, "gamma": 72.59}, "sites": [["Li", "1a", -0.1139, 0.057, -0.1329], ["Nb", "1a", 0.0885, 0.404, 0.7941], ["Nb", "1a", 0.1044, 0.6731, 0.064], ["O", "1a", 0.0988, 0.5382, 0.9213], ["Te", "1a", 0.4004, 0.1301, 0.2623], ["Te", "1a", 0.4772, 0.8455, 0.4488], ["Te", "1a", 0.6966, 0.2151, 0.407], ["Te", "1a", 0.7982, 0.9216, 0.578], ["Cl", "1a", 0.0431, 0.2032, 0.6465], ["Cl", "1a", 0.1227, 0.8561, 0.2186], ["Cl", "1a", 0.2333, 0.531, 0.5765], ["Cl", "1a", 0.2423, 0.8383, 0.8587], ["Cl", "1a", 0.4578, 0.2354, 0.8399], ["Cl", "1a", 0.4697, 0.5138, 0.1168], ["Cl", "1a", 0.7174, 0.5564, 0.735], ["Cl", "1a", 0.7326, 0.8376, 1.0045], ["Cl", "1a", 0.9449, 0.2406, 1.002], ["Cl", "1a", 0.9455, 0.5255, 0.2584]], "relaxed_in": "r²SCAN+rVV10", "starting_structure": "a calculated one from the Materials Project"}, "values": {"plasma_frequency_eV": 0.91, "rms_fermi_velocity_1e5_m_per_s": 2.18, "resistivity_times_mean_free_path_1e-16_ohm_m2": 139, "lowest_plasma_frequency_eV": 0.2, "highest_plasma_frequency_eV": 1.55, "resistivity_times_mean_free_path_along_best_axis_1e-16_ohm_m2": 50.0, "resistivity_times_mean_free_path_along_worst_axis_1e-16_ohm_m2": null}, "ground_state": {"method": "r²SCAN+rVV10", "program": "dft", "energy_above_hull_meV_per_atom": 28, "magnetic_order": "none"}, "notes_on_the_results": {"notes": ["The plasma frequency is 1.55 eV along a, 0.25 at 7° from [01−1] and 0.20 at 12° from [1−1−1], with a root mean square of 0.91. On their own k-mesh, these sums have 0.18 states per eV and atom at the Fermi level.", "The resistivity times λ is 50.0 × 10⁻¹⁶ Ω m² along a, 1200 at 18° from the normal to the ab plane and 1500 at 25° from b, with a harmonic mean of 139. A product of over 999 isn't given as a value, since it is only rough, and the k-mesh's noise can make it far too low.", "Its free electrons move almost only along one direction. Such a metal often opens a gap by a Peierls distortion, which needs a larger cell or less symmetry than the relaxation allows.", "The remaining notes are on the crystal's structure and ground state.", "The crystal's relaxation moved far from the starting structure.", "The ground state's Fermi level lies about 0.3 eV above a gap of about 0.8 eV, with 1 electron between them for every 18 atoms.", "Spin–orbit coupling takes the ground state's density of states at the Fermi level from 0.22 to 0.30 per eV per atom."]}, "run_times": {"this_property": ["r²SCAN+rVV10 single point with band energies, 5 runs (18 atoms, 112 k-points): from 50 s (bands at 82 k-points) to 2.1 min (bands at 320 k-points) on 16 vCPUs (Intel Xeon), summing to 8.6 min.", "BoltzTraP2, band interpolation and Boltzmann transport, 3 runs (18 atoms, 5 bands): from 3 s (82 irreducible k-points) to 6 s (644 irreducible k-points) on 4 vCPUs (AMD EPYC), summing to 12 s.", "Together these used 2.3 vCPU-hours."]}}